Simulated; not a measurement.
{"material": "amorphous Sb₄₉Ge₂₀Te₃₁", "family": "selector and phase-change alloys", "design": {"base": "Sb", "second": "Ge", "second_percent": 20, "third": "Te", "third_percent": 31, "fourth": null, "fourth_percent": 0}, "nominal_atomic_percent": {"Ge": 20.0, "Sb": 49.0, "Te": 31.0}, "method": "One cell of this glass, which learned potentials quenched from the melt and DFT then relaxed. One cell's values scatter about the glass's. The melts were cooled under a load, which was chosen to bring six trial glasses near their measured densities. So fast a quench leaves more disorder than a real glass has, and the composition may really crystallise or unmix. The cells were relaxed in r²SCAN+rVV10 at one k-point, without spin, first by VASP and then more tightly by our DFT code, which moved this cell's atoms by up to 0.11 Å. The density, the neighbours, the spectrum and HSE06's levels are our DFT code's, of the cells as it left them. The moduli, the formation energy and any dielectric constant are VASP's, of the cells as VASP had left them. A cell counts as relaxed if no force is over 0.15 eV/Å. A learned potential proposes how the ions follow a strain or a field, and directions in which it slides are pinned. That can leave one cell's modulus a fifth too high. The moduli are Voigt's averages, an upper bound. Neighbours are counted within 0.4 Å of the sum of their covalent radii but not across four-membered rings, and their means are over the atoms. The mean bond length averages each kind of bond's median. The formation energy is from the elements' crystals and molecules, whose runs had their own cutoff and k-meshes, with no correction. The electrons' responses are plain r²SCAN's. The spectrum is our DFT code's, of independent electrons on a 2×2×2 mesh, with the empty bands raised by HSE06's shift. Tauc's line is fitted where α is 100,000 to 400,000 per cm. The index is at 1550 nm, from that spectrum alone. The index leaves out the defects' absorption, below the Tauc gap or under 0.25 eV in r²SCAN. A nearly gapless cell's index can be a fifth from the others'. In plain r²SCAN this cell's gap is 0.32 eV at Γ, but 0.02 eV on the spectrum's mesh, so a gap at Γ overstates its band gap.", "check_against_measurements": {"summary": "Against measurements on chalcogenide films and glasses, this method's mean error, and its root-mean-square error in a change, were: density 3% low and 4% (32 cases, and 1 with no value); Young's modulus 14% low and 20% (32 cases); index 7% high and 11% (18 cases); dielectric constant κ 4% high and 24% (8 cases, and 2 with no value); Tauc gap 22% low and 29% (27 cases). Over amorphous materials of all sorts, they were 1% high and 2% for 50 bond lengths, and 1% high and 13% for 53 coordination numbers. Between like materials the Tauc gap did no better than predicting no change. There were too few cases to judge dielectric constant κ. No formation energy or thermal conductivity was compared. The check didn't have our DFT code's relaxation, spectra and levels, so the errors with those are untested.", "properties": {"density": {"bar": "met", "least_change_taken_as_resolved": "10%"}, "Young's modulus": {"bar": "missed, with an error in a change of 20%, against a bar of 13% and 44% for predicting no change", "least_change_taken_as_resolved": "22%"}, "refractive index": {"bar": "missed, with an error in a change of 11%, against a bar of 3.5% and 22% for predicting no change", "least_change_taken_as_resolved": "13%"}, "mean bond length": {"bar": "missed, with an error in a change of 2.7% among films, against a bar of 2% and 22% for predicting no change", "least_change_taken_as_resolved": "4%"}, "mean coordination number": {"bar": "missed, with an error in a change of 13% (15% among films), against a bar of 10% and 69% for predicting no change", "least_change_taken_as_resolved": "17%"}}, "failed": {"Tauc gap, between like materials": "an error in a change of 29%, against a bar of 9% and 24% for predicting no change"}}, "atoms_in_the_cell": {"Ge": 20, "Sb": 50, "Te": 32}, "density_g_per_cm3": 5.919, "youngs_modulus_gpa": null, "mean_coordination": 3.02, "mean_bond_length_angstrom": 2.809, "formation_energy_ev_per_atom": 0.091, "refractive_index": 5.599, "bulk_modulus_gpa": null, "shear_modulus_gpa": null, "hse06_gap_between_levels_at_gamma_ev": 0.453, "failures": ["It gave no response to a field. As VASP had left it, its gap in r²SCAN is under 0.25 eV, which is too narrow for a finite field."], "structure_from_the_learned_potential": {"cubic_cell_side_angstrom": 14.695, "positions_angstrom": {"Ge": [[0.592, 3.398, 6.651], [5.64, 8.448, 9.927], [7.565, 10.409, 3.65], [2.208, 2.943, 12.692], [13.365, 10.472, 12.501], [5.607, 8.092, 0.763], [3.745, 9.42, 11.167], [3.387, 7.631, 12.797], [14.412, 1.369, 0.355], [6.13, 12.437, 3.365], [14.631, 7.343, 8.849], [6.698, 8.355, 6.467], [0.095, 1.004, 6.22], [11.19, 6.971, 1.655], [3.175, 5.558, 9.278], [5.09, 12.868, 5.563], [8.055, 1.832, 10.23], [13.812, 3.675, 10.55], [14.442, 8.212, 12.124], [2.46, 0.63, 5.451]], "Sb": [[12.479, 4.651, 1.904], [6.306, 12.732, 10.653], [11.866, 13.324, 6.957], [10.217, 13.975, 11.551], [7.363, 12.212, 14.528], [14.222, 14.12, 10.704], [11.476, 0.964, 3.353], [8.772, 7.125, 9.878], [5.822, 5.57, 9.646], [5.691, 6.402, 13.333], [14.115, 7.442, 4.778], [3.029, 8.888, 0.461], [13.255, 11.802, 4.875], [4.454, 0.445, 1.155], [6.278, 5.725, 6.806], [11.878, 1.392, 6.163], [9.104, 8.533, 5.377], [2.591, 6.616, 2.234], [14.341, 1.181, 3.113], [12.153, 6.54, 12.078], [5.433, 6.591, 2.95], [9.125, 4.461, 5.088], [2.694, 2.124, 3.274], [14.058, 9.966, 1.381], [7.945, 9.295, 1.197], [0.751, 4.222, 4.136], [9.609, 4.914, 11.525], [6.857, 10.283, 8.394], [10.454, 7.944, 13.997], [1.028, 11.066, 6.251], [5.924, 3.986, 1.694], [4.268, 11.253, 7.487], [10.723, 12.826, 3.136], [8.696, 6.756, 2.533], [2.639, 12.852, 4.492], [9.871, 3.42, 9.106], [9.127, 14.126, 1.038], [3.862, 12.4, 1.85], [10.101, 3.145, 1.344], [5.534, 2.464, 9.712], [9.269, 12.923, 5.679], [1.978, 12.739, 11.604], [9.795, 10.56, 7.289], [4.878, 0.558, 6.766], [8.446, 1.27, 12.826], [3.985, 13.681, 9.089], [3.645, 5.392, 5.666], [2.973, 3.407, 7.711], [5.988, 14.437, 13.095], [11.28, 2.518, 13.454]], "Te": [[3.414, 4.478, 0.491], [12.025, 1.69, 9.865], [0.526, 13.782, 8.054], [11.99, 4.621, 4.67], [14.516, 13.016, 2.648], [12.068, 8.866, 3.248], [9.008, 11.534, 12.344], [4.991, 2.752, 12.435], [13.617, 4.896, 8.004], [1.317, 2.083, 10.26], [5.181, 3.083, 4.312], [7.07, 0.181, 2.836], [12.372, 14.616, 14.027], [13.281, 8.887, 7.044], [7.224, 8.507, 12.057], [2.439, 7.508, 7.684], [4.574, 11.224, 12.852], [8.923, 1.867, 6.221], [1.878, 5.813, 11.59], [8.522, 14.133, 9.142], [1.535, 10.323, 10.108], [0.376, 11.952, 13.836], [1.531, 9.193, 4.044], [14.035, 3.634, 13.692], [2.004, 0.448, 14.05], [5.214, 9.366, 4.52], [10.016, 6.284, 7.12], [12.548, 11.77, 10.379], [11.649, 10.626, 14.541], [14.493, 7.491, 0.062], [8.687, 5.361, 14.653], [11.243, 8.446, 10.2]]}}, "structure_relaxed_by_dft": {"cubic_cell_side_angstrom": 14.829, "positions_angstrom": {"Ge": [[0.665, 3.297, 6.644], [5.621, 8.459, 9.907], [7.523, 10.587, 3.702], [2.366, 3.0, 12.782], [13.648, 10.547, 12.538], [5.559, 8.292, 0.782], [3.787, 9.486, 11.219], [3.444, 7.694, 12.888], [14.654, 1.38, 0.384], [6.155, 12.657, 3.382], [14.785, 7.235, 8.945], [6.709, 8.479, 6.432], [0.115, 0.905, 6.323], [11.143, 7.122, 1.739], [3.195, 5.545, 9.408], [4.995, 13.003, 5.547], [8.224, 1.921, 10.402], [13.987, 3.658, 10.635], [14.587, 8.212, 11.982], [2.452, 0.445, 5.424]], "Sb": [[12.524, 4.859, 1.995], [6.619, 12.825, 10.651], [11.954, 13.527, 6.995], [10.415, 14.074, 11.671], [7.466, 12.357, 14.655], [14.396, 14.192, 10.608], [11.634, 0.933, 3.369], [8.765, 6.925, 10.155], [5.885, 5.577, 9.628], [5.789, 6.56, 13.522], [14.146, 7.47, 4.941], [2.962, 9.043, 0.374], [13.356, 11.725, 5.158], [4.581, 0.383, 1.083], [6.291, 5.829, 6.765], [12.112, 1.443, 6.159], [9.177, 8.762, 5.376], [2.451, 6.842, 2.178], [14.518, 1.072, 3.122], [12.135, 6.782, 12.176], [5.314, 6.678, 2.881], [9.039, 4.549, 5.143], [2.695, 1.992, 3.235], [14.355, 9.934, 1.397], [7.942, 9.436, 1.289], [0.602, 3.899, 4.039], [9.837, 4.885, 11.891], [6.919, 10.357, 8.435], [10.481, 8.111, 14.177], [1.067, 11.143, 6.441], [5.549, 4.106, 1.469], [4.41, 11.509, 7.618], [10.815, 12.935, 3.219], [8.664, 6.947, 2.705], [2.562, 12.792, 4.436], [10.048, 3.579, 9.319], [9.222, 14.222, 1.148], [3.991, 12.536, 1.764], [10.243, 3.238, 1.352], [5.65, 2.501, 9.905], [9.374, 13.149, 5.762], [2.013, 12.895, 11.72], [9.732, 10.744, 7.356], [4.885, 0.6, 6.742], [8.643, 1.222, 12.954], [4.288, 13.997, 9.222], [3.626, 5.462, 5.74], [3.039, 3.413, 7.766], [6.196, 14.518, 13.132], [11.499, 2.574, 13.621]], "Te": [[2.921, 4.506, 0.558], [12.16, 1.693, 9.902], [0.835, 13.864, 8.114], [11.899, 4.741, 4.714], [14.467, 12.752, 2.777], [12.276, 8.996, 3.237], [9.189, 11.653, 12.556], [5.147, 3.005, 12.581], [13.84, 4.809, 8.065], [1.375, 2.069, 10.35], [5.084, 3.18, 4.219], [7.195, 0.233, 2.939], [12.583, 14.817, 14.218], [13.353, 8.815, 7.24], [7.222, 8.548, 12.074], [2.429, 7.505, 7.815], [4.716, 11.322, 12.794], [9.078, 2.017, 6.432], [1.846, 5.855, 11.733], [8.768, 14.379, 9.28], [1.522, 10.404, 10.291], [0.412, 12.154, 13.932], [1.48, 9.182, 4.263], [14.259, 3.657, 13.884], [2.125, 0.431, 14.115], [5.173, 9.53, 4.525], [9.927, 6.487, 7.102], [12.718, 11.799, 10.406], [11.937, 10.58, 14.641], [14.792, 7.453, 14.607], [8.654, 5.41, 0.221], [11.052, 8.637, 10.334]]}}, "structure_as_vasp_had_left_it": {"cubic_cell_side_angstrom": 14.84, "positions_angstrom": {"Ge": [[0.671, 3.306, 6.644], [5.629, 8.456, 9.937], [7.529, 10.567, 3.715], [2.381, 3.016, 12.791], [13.659, 10.56, 12.55], [5.536, 8.323, 0.788], [3.796, 9.502, 11.242], [3.435, 7.698, 12.9], [14.649, 1.408, 0.37], [6.151, 12.635, 3.403], [14.82, 7.244, 8.969], [6.724, 8.462, 6.458], [0.118, 0.91, 6.321], [11.155, 7.134, 1.743], [3.213, 5.541, 9.415], [4.995, 12.992, 5.571], [8.241, 1.906, 10.396], [13.999, 3.66, 10.649], [14.597, 8.218, 11.988], [2.459, 0.445, 5.418]], "Sb": [[12.549, 4.869, 1.978], [6.615, 12.824, 10.685], [11.957, 13.528, 7.012], [10.434, 14.067, 11.674], [7.472, 12.368, 14.68], [14.431, 14.219, 10.621], [11.631, 0.94, 3.363], [8.768, 6.991, 10.071], [5.908, 5.566, 9.643], [5.78, 6.56, 13.56], [14.144, 7.472, 4.952], [2.914, 9.045, 0.375], [13.364, 11.733, 5.168], [4.564, 0.37, 1.114], [6.314, 5.81, 6.773], [12.128, 1.435, 6.156], [9.186, 8.757, 5.382], [2.436, 6.839, 2.194], [14.529, 1.1, 3.111], [12.122, 6.818, 12.164], [5.31, 6.686, 2.88], [9.048, 4.542, 5.15], [2.693, 1.988, 3.219], [14.357, 9.961, 1.406], [7.943, 9.438, 1.288], [0.61, 3.929, 4.042], [9.82, 4.929, 11.809], [6.932, 10.349, 8.45], [10.47, 8.129, 14.191], [1.064, 11.138, 6.464], [5.546, 4.109, 1.441], [4.407, 11.511, 7.654], [10.833, 12.943, 3.209], [8.666, 6.932, 2.697], [2.558, 12.788, 4.447], [10.066, 3.551, 9.277], [9.22, 14.254, 1.159], [3.977, 12.512, 1.783], [10.251, 3.253, 1.338], [5.66, 2.484, 9.901], [9.38, 13.145, 5.757], [2.037, 12.916, 11.748], [9.76, 10.745, 7.356], [4.896, 0.6, 6.739], [8.658, 1.217, 12.955], [4.292, 14.026, 9.239], [3.649, 5.451, 5.736], [3.049, 3.399, 7.771], [6.193, 14.531, 13.151], [11.476, 2.598, 13.598]], "Te": [[2.899, 4.5, 0.561], [12.181, 1.674, 9.913], [0.842, 13.871, 8.114], [11.924, 4.712, 4.703], [14.487, 12.788, 2.794], [12.269, 9.017, 3.251], [9.182, 11.648, 12.567], [5.167, 3.013, 12.583], [13.858, 4.823, 8.07], [1.385, 2.072, 10.353], [5.097, 3.185, 4.203], [7.177, 0.21, 2.969], [12.561, 0.015, 14.229], [13.381, 8.839, 7.262], [7.238, 8.532, 12.102], [2.454, 7.51, 7.827], [4.714, 11.333, 12.845], [9.077, 1.996, 6.413], [1.841, 5.852, 11.733], [8.764, 14.357, 9.286], [1.533, 10.426, 10.306], [0.406, 12.175, 13.949], [1.476, 9.181, 4.266], [14.26, 3.683, 13.864], [2.118, 0.437, 14.133], [5.177, 9.504, 4.549], [9.997, 6.468, 7.112], [12.741, 11.825, 10.412], [11.934, 10.607, 14.653], [14.791, 7.477, 14.627], [8.663, 5.422, 0.196], [11.055, 8.7, 10.334]]}}, "notes_on_the_results": {"why_null": "Values of youngs_modulus_gpa, bulk_modulus_gpa and shear_modulus_gpa that aren't known to be sound are left out."}, "run_times": ["melt and quench on a learned NEP in LAMMPS, and an anneal on PET-MAD-S 1.6, 6 runs (98 to 102 atoms): 738 to 1,216 s each on 4 vCPUs (AMD EPYC, Intel Xeon).", "r²SCAN+rVV10 relaxation in our DFT code, 6 runs (98 to 102 atoms): 90 to 456 s each on 8 vCPUs (AMD EPYC, Intel Xeon).", "r²SCAN optical spectrum and HSE06 levels in our DFT code, 6 runs (98 to 102 atoms): 107 to 153 s each on 16 vCPUs (AMD EPYC, Intel Xeon)."]}